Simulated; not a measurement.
{"formula": "Bi2ZnS4", "space_group": "Fd-3m", "property": "band gap", "method": {"name": "HSE06, without phonons or spin–orbit coupling, but for the values that name the coupling", "program": "dft", "known_error": "In our tests on 27 semiconductors to which it gave under 1 eV, HSE06 missed the measured gap by 0.2 eV on average."}, "notes": ["The change that spin–orbit coupling makes to the gap is from HSE06 made self-consistent with it.", "In our tests on 16 gaps under 4 eV, HSE06 with the coupling was 0.2 eV narrower than measured on average, and it can be 1 eV narrower in an ionic crystal."], "caution": "The crystal's structure or ground state is in some doubt; see the notes after the results.", "structure": {"origin_choice": 2, "cell": {"a": 11.141}, "sites": [["Bi", "16c", 0, 0, 0], ["Zn", "8b", 0.375, 0.375, 0.375], ["S", "32e", 0.2522, 0.2522, 0.2522]], "relaxed_in": "r²SCAN+rVV10", "starting_structure": "a calculated one from the Alexandria database"}, "values": {"band_gap_eV": 0.96, "gap_type": "indirect", "valence_top_at": "X", "conduction_bottom_at": "Γ", "least_direct_gap_eV": 2.01, "least_direct_gap_at": "Γ", "band_gap_with_spin_orbit_eV": 0.84, "least_direct_gap_with_spin_orbit_eV": 1.88}, "ground_state": {"method": "r²SCAN+rVV10", "program": "dft", "energy_above_hull_meV_per_atom": 91, "band_gap_eV": 0.57, "band_gap_with_spin_orbit_eV": 0.47, "magnetic_order": "none"}, "notes_on_the_results": {"notes": ["The remaining notes are on the crystal's structure and ground state.", "Another structure of this formula, one built by analogy with a form of Bi₂HgS₄, in space group C2/m, lies 26 meV per atom below the crystal."]}, "run_times": {"this_property": ["HSE06 single point with band energies (14 atoms, 4×4×4 k-mesh, bands at 1 k-point): 25 s on 16 vCPUs (AMD EPYC).", "HSE06 single point (14 atoms, 16 k-points): 13 s on 16 vCPUs (AMD EPYC).", "HSE06+SOC single point (14 atoms, 16 k-points): 61 s on 16 vCPUs (AMD EPYC).", "Together these used 26 vCPU-minutes."]}}